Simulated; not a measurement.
{"formula": "Nd2RhSi3", "space_group": "P6/mmm", "property": "shifts of the vibrations at Γ with pressure", "method": {"name": "harmonic modes at Γ, from force constants by perturbation theory in r²SCAN, in cells with 2% less and more volume, with the shape and atoms relaxed", "program": "Our DFT code, with our own scripts for the modes and their slopes", "known_error": "In our only test on a metal, Sb, the slope was nearly twice the measured one, while in 14 insulators without moments, half of 62 measured slopes, all under 10 cm⁻¹ per GPa, were met within 0.4."}, "notes": ["A Grüneisen parameter is −d ln ν/d ln V, and a slope is that times the frequency over the bulk modulus, both at zero pressure and 0 K.", "In our tests, two codes' Grüneisen parameters differed by up to 0.15 for lines above 170 cm⁻¹, and mostly by up to 0.4 for those from 90 to 150, and none under 90 was compared. For a line near 90 cm⁻¹ that pressure softens fast, they were −5.9 and −4.4.", "In our tests on 20 non-magnetic metals in r²SCAN, 1.5 times the k-points along each axis changed the highest line's Grüneisen parameter by 3% or less in 18, and by 10 and 14% in the other two.", "The k-points can move a metal's low modes far: in our tests a denser mesh raised one by half in one metal, and made a large imaginary one real in another.", "Our tests of these vibrations against measurement had no crystal with a partly filled 4f shell in the core.", "The remaining notes are on the crystal's structure and ground state.", "Nd is calculated as trivalent, with its 4f electrons held in the core, so their moment and levels are left out. Its PAW file is pslibrary's, regenerated with an added f projector that was set by agreement with VASP."], "caution": "Some of these results are doubtful; see the notes after them.", "structure": {"cell": {"a": 8.221, "c": 4.237}, "sites": [["Nd", "1a", 0, 0, 0], ["Nd", "3f", 0.5, 0, 0], ["Rh", "2d", "1/3", "2/3", 0.5], ["Si", "6m", 0.1673, 0.3346, 0.5]], "relaxed_in": "r²SCAN", "starting_structure": "a calculated one from the Materials Project"}, "values": {"highest_mode_slope_cm-1_per_GPa": 7.8, "highest_mode_gruneisen_parameter": 1.86, "least_gruneisen_parameter_of_modes_from_50_cm-1": 0.9, "modes": [{"frequency_cm-1": 87, "symmetry": "B1g", "allowed_in": "neither Raman nor infrared", "gruneisen_parameter": 1.1, "slope_cm-1_per_GPa": 0.9, "kinetic_energy_and_motion": "Rh 100%"}, {"frequency_cm-1": 89, "symmetry": "E1u", "allowed_in": "infrared", "gruneisen_parameter": 2.4, "slope_cm-1_per_GPa": 2.1, "kinetic_energy_and_motion": "Nd 90%"}, {"frequency_cm-1": 96, "symmetry": "E2u", "allowed_in": "neither Raman nor infrared", "gruneisen_parameter": 2.1, "slope_cm-1_per_GPa": 1.9, "kinetic_energy_and_motion": "Nd 90%"}, {"frequency_cm-1": 102, "symmetry": "B1u", "allowed_in": "neither Raman nor infrared", "gruneisen_parameter": 1.7, "slope_cm-1_per_GPa": 1.8, "kinetic_energy_and_motion": "Nd 100%"}, {"frequency_cm-1": 113, "symmetry": "A2u", "allowed_in": "infrared", "gruneisen_parameter": 1.8, "slope_cm-1_per_GPa": 2.0, "kinetic_energy_and_motion": "Nd 61%, Rh 38%"}, {"frequency_cm-1": 115, "symmetry": "E1u", "allowed_in": "infrared", "gruneisen_parameter": 1.6, "slope_cm-1_per_GPa": 1.8, "kinetic_energy_and_motion": "Nd 95%"}, {"frequency_cm-1": 116, "symmetry": "B2u", "allowed_in": "neither Raman nor infrared", "gruneisen_parameter": 1.4, "slope_cm-1_per_GPa": 1.6, "kinetic_energy_and_motion": "Nd 98%"}, {"frequency_cm-1": 127, "symmetry": "A2u", "allowed_in": "infrared", "gruneisen_parameter": 2.2, "slope_cm-1_per_GPa": 2.8, "kinetic_energy_and_motion": "Nd 62%, Rh 38%"}, {"frequency_cm-1": 132, "symmetry": "E2g", "allowed_in": "Raman", "gruneisen_parameter": 0.9, "slope_cm-1_per_GPa": 1.1, "kinetic_energy_and_motion": "Rh 80%, Si 20%"}, {"frequency_cm-1": 137, "symmetry": "E1u", "allowed_in": "infrared", "gruneisen_parameter": 2.0, "slope_cm-1_per_GPa": 2.6, "kinetic_energy_and_motion": "Nd 49%, Rh 45%"}, {"frequency_cm-1": 189, "symmetry": "B1g", "allowed_in": "neither Raman nor infrared", "gruneisen_parameter": 1.11, "slope_cm-1_per_GPa": 2.1, "kinetic_energy_and_motion": "Si 100%"}, {"frequency_cm-1": 196, "symmetry": "E2u", "allowed_in": "neither Raman nor infrared", "gruneisen_parameter": 1.02, "slope_cm-1_per_GPa": 2.0, "kinetic_energy_and_motion": "Si 90%"}, {"frequency_cm-1": 200, "symmetry": "E1g", "allowed_in": "Raman", "gruneisen_parameter": 1.36, "slope_cm-1_per_GPa": 2.7, "kinetic_energy_and_motion": "Si 100%"}, {"frequency_cm-1": 207, "symmetry": "A2g", "allowed_in": "neither Raman nor infrared", "gruneisen_parameter": 0.91, "slope_cm-1_per_GPa": 1.8, "kinetic_energy_and_motion": "Si 100%"}, {"frequency_cm-1": 235, "symmetry": "A2u", "allowed_in": "infrared", "gruneisen_parameter": 1.6, "slope_cm-1_per_GPa": 3.7, "kinetic_energy_and_motion": "Si 81%, Nd 17%"}, {"frequency_cm-1": 264, "symmetry": "E1u", "allowed_in": "infrared", "gruneisen_parameter": 1.22, "slope_cm-1_per_GPa": 3.2, "kinetic_energy_and_motion": "Si 76%, Rh 19%"}, {"frequency_cm-1": 303, "symmetry": "E2g", "allowed_in": "Raman", "gruneisen_parameter": 1.34, "slope_cm-1_per_GPa": 4.0, "kinetic_energy_and_motion": "Si 82%, Rh 18%; stretches Rh–Si"}, {"frequency_cm-1": 351, "symmetry": "B2u", "allowed_in": "neither Raman nor infrared", "gruneisen_parameter": 0.9, "slope_cm-1_per_GPa": 3.1, "kinetic_energy_and_motion": "Si 98%; stretches Rh–Si"}, {"frequency_cm-1": 384, "symmetry": "A1g", "allowed_in": "Raman", "gruneisen_parameter": 1.51, "slope_cm-1_per_GPa": 5.7, "kinetic_energy_and_motion": "Si 100%; stretches Rh–Si and Si–Si"}, {"frequency_cm-1": 399, "symmetry": "E1u", "allowed_in": "infrared", "gruneisen_parameter": 1.49, "slope_cm-1_per_GPa": 5.8, "kinetic_energy_and_motion": "Si 96%; stretches Rh–Si and Si–Si"}, {"frequency_cm-1": 414, "symmetry": "E2g", "allowed_in": "Raman", "gruneisen_parameter": 1.65, "slope_cm-1_per_GPa": 6.7, "kinetic_energy_and_motion": "Si 99%; stretches Si–Si"}, {"frequency_cm-1": 425, "symmetry": "B1u", "allowed_in": "neither Raman nor infrared", "gruneisen_parameter": 1.86, "slope_cm-1_per_GPa": 7.8, "kinetic_energy_and_motion": "Si 100%; stretches Si–Si"}], "bulk_modulus_GPa": 102, "percent_change_of_axes_for_1_percent_of_volume": {"a": 0.24, "c": 0.51}}, "ground_state": {"method": "r²SCAN", "program": "our DFT code", "energy_above_hull_meV_per_atom": 0, "magnetic_order_without_4f_moments": "none"}, "notes_on_the_results": {"notes": ["If it's really a metal, free electrons largely hide the infrared lines.", "A separate calculation of its harmonic spectrum, by frozen waves, found no imaginary mode at its own wavevectors.", "The remaining notes are on the crystal's structure and ground state.", "The crystal's relaxation began in space group P6_3/mmc with 24 atoms in the primitive cell, and ended within 0.03 Å of the higher symmetry of space group P6/mmm."]}, "run_times": {"this_property": ["Our DFT code, r²SCAN relaxation in a fixed cell, 5 runs (12 atoms, 432 k-points): from 10 s (1 step) to 23 s (3 steps) on 16 vCPUs, summing to 81 s.", "Our DFT code, r²SCAN DFPT Γ-point phonons with their ground state, 3 runs (12 atoms, 432 k-points): 11 to 17 min each on 16 vCPUs (Intel Xeon), summing to 39 min.", "Together these used 11 vCPU-hours."]}}